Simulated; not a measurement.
{"formula": "LaCuOS", "space_group": "P4/nmm", "property": "the gap in a hybrid that is tuned to an exact condition in this crystal", "method": {"name": "an optimally tuned hybrid, starting from the crystal as relaxed in r²SCAN", "program": "Our DFT code; Quantum ESPRESSO 7.5 and the patched development version 8.0dev_s227 for the tuning; Wannier90 4.0.3", "run_in": "an optimally tuned hybrid with spin–orbit coupling", "in_general": "It is a PBE-based variant of Wing et al.'s hybrid (arXiv:2012.03278). Exact exchange has a share 1/ε∞ at long range. At short range it is tuned until removing an electron from a valence Wannier function costs its level's depth. Elements beyond Ni bring spin–orbit coupling. On 16 simple solids' measured cells, ours missed measured gaps by 0.13 eV on average, 0.4 at worst, allowing for omitted zero-point motion. Quantum ESPRESSO gives the energies, Wannier90 the function, pydefect the images' term and our DFT code the bands. Our own scripts find the share and the function's level and spread, and take spin–orbit coupling and off-mesh edges from a simpler hybrid.", "caveats": ["With r²SCAN's permittivity in place of a hybrid's, this version's gaps lay 0.1 eV under the published method's on average in 16 solids, and 0.3 eV under at most."]}, "notes": ["The crystal as relaxed in r²SCAN was calculated, with no atom moved, in a hybrid based on PBE whose share of exact exchange changes smoothly with the distance between electrons, from one value to another, and is half-way at 1.3 Å. That distance, set by a range parameter of 0.2 per bohr, is held fixed. Quantum ESPRESSO and Wannier90 tuned the share, and our DFT code gave the bands.", "None of the solids behind this hybrid's stated error has an element beyond Ba, so its error here may be larger."], "caution": "Some of these results are doubtful; see the notes after them.", "values": {"band_gap_by_the_optimally_tuned_hybrid_in_eV": 3.17, "excess_of_the_least_direct_gap_over_the_band_gap_by_the_optimally_tuned_hybrid_in_eV": 0, "tuned_share_of_exact_exchange_at_short_range_in_%": 25.1, "spread_of_the_Wannier_function_that_it's_tuned_on_in_Å²": 0.67}, "structure": {"origin_choice": 2, "cell": {"a": 3.98, "c": 8.536}, "sites": [["La", "2c", 0.25, 0.25, 0.3515], ["Cu", "2a", 0.75, 0.25, 0], ["O", "2b", 0.75, 0.25, 0.5], ["S", "2c", 0.25, 0.25, 0.8419]], "relaxed_in": "r²SCAN", "starting_structure": "a measured one from the Crystallography Open Database"}, "notes_on_the_results": {"notes": ["At long range the share is 15.0%, the inverse of the electronic permittivity, which by perturbation theory in r²SCAN is 6.65, the mean of the principal values 5.98, 6.99 and 6.99.", "The share at short range was tuned on a Wannier function of the topmost isolated valence bands (11 per formula unit). Of the functions nearest to Cu, which make up 40% of the levels near the valence top, it had the highest mean level in a first trial. Its centre is at Cu, and its spread is 0.67 Å². The functions nearest to S make up 56%, and tuning on one of them could move the gap by a few tenths of an eV or more.", "In exact theory, taking an electron out of the highest filled level costs just that level's depth. A solid's bands are too spread out to show whether a hybrid obeys this, so it is asked of the function. In a cell of 40 atoms, with 0.35 eV added for the hole's periodic images, taking the electron out cost 0.20 eV more than the depth at a share of 22%, and 0.06 eV less than the depth at a share of 26%. A straight line through those gives the tuned share, 25.1%. An error of a tenth in the images' term would move that by 0.6 points.", "Band gap in the tuned hybrid, with spin–orbit coupling: 3.17 eV, direct, at Γ. Without the coupling the band gap is 3.18 eV."]}, "run_times": {"this_calculation": ["Our DFT code, r²SCAN DFPT permittivity and Born charges with their ground state (8 atoms, 100 k-points, further k-points of its own for the field's response): 58 s on 4 vCPUs (Intel Xeon).", "pydefect, image-charge correction: 2 s on 4 vCPUs (AMD EPYC).", "Our DFT code, PBE-based global hybrid single point (8 atoms, 64 k-points): 10 s on 16 vCPUs (AMD EPYC).", "Our DFT code, range-separated hybrid single point (8 atoms, 64 k-points): 13 s on 16 vCPUs (AMD EPYC).", "Our DFT code, r²SCAN+SOC single point with band energies (8 atoms, 75 k-points, with a search for the band edges over many further k-points): 9 s on 16 vCPUs (Intel Xeon).", "Our DFT code, PBE-based global hybrid+SOC single point (8 atoms, 64 k-points): 87 s on 16 vCPUs (AMD EPYC)."]}}